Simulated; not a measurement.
{"formula": "Mn2O3", "space_group": "Ia-3", "property": "relaxed structure and ground state", "method": {"name": "optB88-vdW", "program": "VASP 6.6.1", "in_general": "The crystal is relaxed with density functional theory in VASP, a plane-wave PAW code, using optB88-vdW, a nonlocal van der Waals functional, with spin. DFT starts from a learned potential's guess (PET-MAD or PET-OMat) where that lies near the starting structure, and from the starting structure too where the guess goes far. A few collinear magnetic orders are tried wherever a moment survives, and the relaxation keeps the starting symmetry unless such an order lowers it. All this is at 0 K, for perfectly ordered crystals, without zero-point energy, spin–orbit coupling or a Hubbard U. VASP gives the energies, forces and stresses, and our own optimiser moves the atoms and the cell, with the stress corrected for the finite cutoff.", "caveats": ["This functional's exchange is a GGA's, which makes a magnetic insulator's gap far too narrow, or closes it. In our test rev-vdW-DF2 gave NiCl₂ 1.0 eV, where HSE06 gave 4.2.", "The ground state's runs didn't search the filling of the open d or f shell, so a state of lower energy, perhaps with a gap, may have been missed."]}, "notes": ["This functional's exchange is a GGA's, which makes a magnetic insulator's gap far too narrow, or closes it. In our test rev-vdW-DF2 gave NiCl₂ 1.0 eV, where HSE06 gave 4.2."], "structure": {"cell": {"a": 9.465}, "sites": [["Mn", "8a", 0, 0, 0], ["Mn", "24d", 0.2844, 0, 0.25], ["O", "48e", 0.0831, 0.1282, 0.6447]], "relaxed_in": "optB88-vdW", "starting_structure": "a measured one from the Crystallography Open Database", "before_relaxation": {"space_group": "Pbca", "cell": {"a": 9.405, "b": 9.423, "c": 9.416}, "sites": [["Mn", "4a", 0, 0, 0], ["Mn", "4b", 0, 0, 0.5], ["Mn", "8c", 0.0059, 0.2475, 0.2152], ["Mn", "8c", 0.2147, 0.0013, 0.753], ["Mn", "8c", 0.2456, 0.7149, 0.0046], ["O", "8c", 0.0805, 0.6276, 0.1492], ["O", "8c", 0.0851, 0.1299, 0.8557], ["O", "8c", 0.1241, 0.6469, 0.4196], ["O", "8c", 0.1343, 0.1471, 0.5869], ["O", "8c", 0.1443, 0.5824, 0.8745], ["O", "8c", 0.1503, 0.0847, 0.133]]}}, "values": {"volume_Å3_per_atom": 10.6, "density_g_per_cm3": 4.95, "formation_energy_eV_per_atom": -1.887, "band_gap_eV": 0.0, "magnetic_order": "antiferromagnetic", "net_spin_moment_μB_per_formula_unit": 0.0, "largest_atomic_spin_moment_μB": 3.24}, "measured": ["Measured at an unlisted temperature, in space group Pbca: a = 9.405 Å, b = 9.423 Å and c = 9.416 Å (Geller, Acta Crystallographica B, 1971; COD 9007520). The relaxed volume is 1.6% larger. The relaxed crystal is more symmetric than the measured one: its cell's shape differs by strains of up to 0.1%, and its atoms are displaced by up to 0.07 Å. The measured crystal has twice as many atoms in its primitive cell."], "notes_on_the_results": {"notes": ["Relaxed Mn₂O₃: space group Ia-3, 40 atoms in the primitive cell, 10.60 Å³ per atom, 4.95 g/cm³", "The crystal began in space group Pbca with 80 atoms in the primitive cell, and ended within 0.03 Å of this higher symmetry.", "Neighbours: Mn1 has 6 O at 1.99 Å [MnO₆ octahedron, angles 85 to 95°]. Mn2 has 6 O (2 at 1.92, 2 at 2.01 and 2 at 2.25 Å). O has 4 Mn at 1.92 to 2.25 Å. The shortest Mn–Mn distance is 3.12 Å.", "Formation energy: −1.887 eV per atom, from antiferromagnetic γ-Mn (space group I4/mmm, not its usual form) and O₂ molecules.", "Magnetism: antiferromagnetic, with no net moment. Spins are opposed in 1/6 of the Mn1–Mn2 pairs at 3.12 Å and in 1/3 of the Mn2–Mn2 pairs at 3.14 Å. The moments within atomic spheres, whose radii are about 0.4 of each atom's shortest bond and so grow with it, are Mn1 ±3.10 and ±3.07; Mn2 ±3.23, ±3.15 and ±3.10; O ±0.05 μB. A doubled cell would be over our limit of 80 atoms, so spins that are one cell apart were parallel in every start.", "This is the lowest state found from eight collinear starts. On the structure relaxed from parallel spins, rougher runs with fewer k-points give the states these energies in meV per Mn, by the share of pairs that are opposed: this order (1/6 of Mn1–Mn2 at 3.12 Å, half at 3.58 Å, 1/3 of Mn2–Mn2 at 4.73 Å and 2/3 at 4.78 Å), −23; 1/6 of Mn1–Mn2 at 3.12 Å, half at 3.58 Å, 2/3 of Mn2–Mn2 at 4.73 Å and 5/6 at 4.78 Å, −23; 1/6 of Mn1–Mn2 at 3.12 Å, half at 3.58 Å, 2/3 of Mn2–Mn2 at 4.73 Å and 2/3 at 4.78 Å, −22; parallel, 0; all of Mn1–Mn2 at 3.12 Å, all at 3.58 Å, none of Mn2–Mn2 at 4.73 Å and none at 4.78 Å, +40. With the full k-points, this state lies 24 meV per Mn below parallel spins. Relaxing this state failed or led to another, so its structure is not its own minimum. The list leaves out further states, from −18.1 up.", "Band gap (optB88-vdW): none, so it is a metal. Its Fermi level lies about 0.3 eV above a gap of about 0.3 eV, with 8 electrons between them for every 80 atoms. The density of states at the Fermi level, averaged over about 0.1 eV, is 0.51 per eV per atom."]}, "run_times": {"this_calculation": ["The learned potential PET-OMat, first guess at the structure, which DFT may not use (80 atoms): 12 s on 4 vCPUs (Intel Xeon).", "VASP, optB88-vdW single point, 10 runs (80 atoms, spin-polarised): from 21 min (8 k-points, light settings) to 2.6 h (54 k-points) on 32 vCPUs, summing to 8.6 h.", "The learned potential PET-OMat, finite-difference Hessian to precondition DFT's relaxation, 3 runs (80 atoms): 19 to 32 s each on 4 vCPUs (AMD EPYC), summing to 75 s.", "VASP, optB88-vdW relaxation, 2 runs (80 atoms, spin-polarised): 4.2 h (54 k-points, 3 steps) and 9.4 h (36 k-points, 8 steps) on 32 vCPUs.", "VASP, optB88-vdW relaxation, unfinished (80 atoms, 36 k-points, spin-polarised): 10 h on 32 vCPUs (Intel Xeon).", "VASP, optB88-vdW single point with band energies (80 atoms, 54 k-points, bands at 68 k-points, spin-polarised): 9.8 h on 32 vCPUs (Intel Xeon).", "Together these used 1343 vCPU-hours."]}}